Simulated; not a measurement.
{"formula": "MnRh2Ga3", "space_group": "P4/mmm", "property": "Bader charges", "method": {"name": "r²SCAN, with Bader's analysis of the density", "program": "our DFT code", "known_error": "In our tests on over 100 crystals, our DFT code's and VASP's mean charges of an element differed by 0.01 e in the median, and by about 0.3 e at most, in perchlorates, where our DFT code's match a calculation with all the electrons."}, "notes": ["Sites are numbered by element in the order of the structure's list, and are given only where an element's atoms differ by 0.05 e or more.", "A Bader charge is not an oxidation state: in a salt it's usually smaller, and in an alloy it also counts how the atoms share the space.", "Our own script averages the atoms' charges, and gives any maximum of the density on a bond between two like atoms of a non-metal or metalloid to those atoms.", "Electrons between the atoms, as in an electride, count as an atom's unless the density has a maximum there.", "The remaining notes are on the crystal's structure and ground state.", "r²SCAN can give a metal moments that are too large, or that the real one lacks, and can choose the wrong order."], "values": {"mean_charges_e": {"Mn": 0.29, "Rh": -0.69, "Ga": 0.36}, "charges_of_unlike_sites_e": {"Ga1": 0.68, "Ga2": 0.21}, "mean_basin_volumes_Å3": {"Mn": 12.8, "Rh": 16.3, "Ga": 12.3}}, "structure": {"cell": {"a": 2.938, "c": 9.516}, "sites": [["Mn", "1a", 0, 0, 0], ["Rh", "2g", 0, 0, 0.3382], ["Ga", "1d", 0.5, 0.5, 0.5], ["Ga", "2h", 0.5, 0.5, 0.1731]], "relaxed_in": "r²SCAN", "starting_structure": "a calculated one from the Alexandria database"}, "ground_state": {"method": "r²SCAN", "program": "our DFT code", "energy_above_hull_meV_per_atom": 50, "magnetic_order": "antiferromagnetic"}, "run_times": {"this_property": ["Our DFT code, r²SCAN single point with Bader charges (12 atoms, 576 k-points, spin-polarised): 19 s on 16 vCPUs (AMD EPYC)."]}}